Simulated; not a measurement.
{"formula": "ZnGa", "space_group": "P4/mmm", "property": "electric field gradients and quadrupole couplings", "method": {"name": "r²SCAN", "program": "dft", "known_error": "In our tests on 74 crystals, 83 quadrupole couplings of various elements lay typically 10% from the measured ones, and within 25% four times in five, though small ones can be far off."}, "notes": ["The gradients are for atoms at rest. Vzz is the tensor's principal value of largest size. A coupling is the size of eQVzz/h, for the isotope's tabulated quadrupole moment Q (Stone, IAEA, INDC(NDS)-0833, 2021)."], "caution": "Some of these results are doubtful; see the notes after them.", "values": {"sites": {"Zn": {"Vzz_1e21_V_per_m2": -0.2, "asymmetry": 0.0, "isotope": "67Zn", "quadrupole_coupling_size_MHz": 0.585, "highest_NQR_line_MHz": 0.175}, "Ga": {"Vzz_1e21_V_per_m2": -0.47, "asymmetry": 0.0, "Vzz_axis": "along c", "isotope": "69Ga", "quadrupole_coupling_size_MHz": 1.93, "highest_NQR_line_MHz": 0.966}}}, "structure": {"cell": {"a": 2.834, "c": 3.949}, "sites": [["Zn", "1a", 0, 0, 0], ["Ga", "1d", 0.5, 0.5, 0.5]], "relaxed_in": "r²SCAN", "starting_structure": "a calculated one from the Alexandria database"}, "ground_state": {"method": "r²SCAN", "program": "dft", "energy_above_hull_meV_per_atom": 104, "magnetic_order": "none"}, "notes_on_the_results": {"notes": ["At Ga, a coarser mesh of k-points changes the gradient by 20%.", "By Löwdin's projections, Ga's p orbital along the axis of Vzz holds 1.01 electrons, and the two across it 0.80 each on average. These counts move charge from anions to cations, so they compare only between sites with like neighbours, and to about 0.03 electron. In our tests such counts followed large changes of a gradient, but not always those of about 10%.", "At Zn, a coarser mesh of k-points may change the gradient by up to a quarter, or by 0.04 × 10²¹ V/m² where it is small.", "The remaining notes are on the crystal's structure and ground state.", "Another structure of this formula, one from Alexandria in space group Cmcm, lies 54 meV per atom below the crystal."]}, "run_times": {"this_property": ["r²SCAN single point with electric field gradients, 2 runs (2 atoms): 18 s (12,000 k-points) and 39 s (31,360 k-points) on 4 vCPUs (Intel Xeon).", "r²SCAN single point (2 atoms, 6,358 k-points): 10 s on 4 vCPUs (Intel Xeon).", "Together these used 4.5 vCPU-minutes."]}}